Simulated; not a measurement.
{"formula": "Mn3Cr5O16", "space_group": "Cm", "property": "band gap", "method": {"name": "HSE06, without phonons or spin–orbit coupling", "program": "dft", "known_error": "In our tests on 44 magnetic insulators of 3d metals, HSE06 missed the measured gap, mostly an edge of absorption, by 0.7 eV on average, and was usually too wide."}, "notes": ["The least direct gap is taken within one spin.", "HSE06's band edges were sought on its k-mesh, at points where the ground state's bands lie at or near their edges, and where its own levels pointed to a narrower gap. So a place that symmetry doesn't fix is usually taken from those bands, and is only rough.", "HSE06 can hold up moments and open a false gap in a compound that is really a metal, as many with one d electron or a mixed valence are.", "Coordinates of k are in the reciprocal axes of the conventional cell.", "The remaining notes are on the crystal's structure and ground state.", "r²SCAN+U can choose the wrong magnetic order, or give one to a crystal that really has none."], "caution": "The crystal's structure or ground state is in some doubt; see the notes after the results.", "structure": {"cell": {"a": 9.911, "b": 5.704, "c": 8.719, "beta": 90.33}, "sites": [["Mn", "2a", 0, 0, 0], ["Mn", "4b", 0.0867, 0.2535, 0.4974], ["Cr", "2a", 0.336, 0, 0.4886], ["Cr", "2a", 0.5052, 0, 0.7719], ["Cr", "2a", 0.8407, 0, 0.2739], ["Cr", "4b", 0.2522, 0.2473, 0.9918], ["O", "2a", 0.0022, 0, 0.3868], ["O", "2a", 0.1685, 0, 0.1039], ["O", "2a", 0.1688, 0, 0.6025], ["O", "2a", 0.3439, 0, 0.8924], ["O", "2a", 0.5095, 0, 0.3834], ["O", "2a", 0.6518, 0, 0.6236], ["O", "2a", 0.7006, 0, 0.1232], ["O", "2a", 0.84, 0, 0.884], ["O", "4b", 0.0886, 0.2548, 0.8895], ["O", "4b", 0.2579, 0.2517, 0.3886], ["O", "4b", 0.411, 0.2829, 0.125], ["O", "4b", 0.4338, 0.215, 0.6225]], "relaxed_in": "r²SCAN+U (U = 1.7 eV on Mn and 1 eV on Cr)", "starting_structure": "a calculated one from the Materials Project"}, "values": {"band_gap_eV": 1.01, "gap_type": "indirect", "valence_top_at": "zone-boundary point k = (1, 0, 0)", "conduction_bottom_at": "Γ", "least_direct_gap_eV": 1.33, "least_direct_gap_at": "near k = (0.21, 0.21, −0.38)", "sizes_of_the_largest_moments_within_atomic_spheres_μB": {"Mn": 2.68, "Cr": 1.83, "O": 0.12}}, "ground_state": {"method": "r²SCAN+U", "program": "dft", "energy_above_hull_meV_per_atom": 102, "band_gap_eV": 0.0, "magnetic_order": "ferromagnetic"}, "notes_on_the_results": {"notes": ["Both edges belong to the majority spin.", "The structure was relaxed as a metal's, since r²SCAN+U leaves it no gap.", "The remaining notes are on the crystal's structure and ground state.", "The crystal comes out as a metal with its U, which suits insulators: a U favours moments, and an order of charges or orbitals that would open a gap can be missed."]}, "run_times": {"this_property": ["HSE06 single point with band energies, 3 runs (24 atoms, 64 k-points, spin-polarised): from 3.4 min (bands at 9 k-points) to 4.0 min (bands at 16 k-points) on 16 vCPUs (AMD EPYC), summing to 11 min."]}}